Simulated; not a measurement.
{"formula": "Ca2ScSbO6", "space_group": "C2/m", "property": "dielectric response", "method": {"name": "r²SCAN perturbation theory, at 0 K", "program": "dft", "known_error": "In our tests against measurements, in r²SCAN, electronic permittivities under 5, in transition metals' compounds, were typically 10% off (4 crystals), and static ones from 20 to 40 were 16% off (20, mostly measured at room temperature)."}, "notes": ["The indices and the reflectance, at normal incidence, hold well below the gap and above the vibrations, and the polarisability is by Clausius and Mossotti's relation. A single permittivity is a mean over directions, and the single index and the reflectance follow from the mean electronic permittivity. The principal indices are listed lowest first, and the birefringence is their spread.", "Tensors have x along a and y in the plane of a and b, and a Born tensor is that of the atom at its site's listed position, with a row for each direction of the field. An element's sites are numbered in the structure's order.", "The listed frequencies are harmonic, at Γ and transverse, with each degenerate set given once. Stability away from Γ wasn't calculated.", "The values leave out spin–orbit coupling.", "The remaining notes are on the crystal's structure and ground state.", "The gap in r²SCAN is typically 20 to 30% too narrow, by our tests."], "caution": "The crystal's structure or ground state is in some doubt; see the notes after the results.", "structure": {"cell": {"a": 9.606, "b": 5.604, "c": 5.577, "beta": 125.1}, "sites": [["Ca", "4i", 0.2486, 0, 0.7295], ["Sc", "2a", 0, 0, 0], ["Sb", "2d", 0, 0.5, 0.5], ["O", "4i", 0.2584, 0, 0.1559], ["O", "8j", 0.0569, 0.2547, 0.315]], "relaxed_in": "r²SCAN", "starting_structure": "a calculated one from the Alexandria database"}, "values": {"static_permittivity": 23.4, "electronic_permittivity": 3.87, "ionic_permittivity": 19.5, "refractive_index": 1.97, "principal_refractive_indices": [1.962, 1.964, 1.976], "birefringence": 0.014, "reflectance_below_the_gap": 0.106, "electronic_polarisability_Å3_per_formula_unit": 14.3, "static_permittivity_tensor": [[16.4, 0, 1.8], [0, 38.7, 0], [1.8, 0, 15.1]], "electronic_permittivity_tensor": [[3.88, 0, -0.02], [0, 3.85, 0], [-0.02, 0, 3.89]], "born_charges_e": [{"site": "Ca", "mean": 2.45, "tensor": [[2.4, 0, -0.1], [0, 2.45, 0], [-0.12, 0, 2.49]]}, {"site": "Sc", "mean": 4.15, "tensor": [[4.05, 0, -0.39], [0, 4.07, 0], [0.45, 0, 4.33]]}, {"site": "Sb", "mean": 4.93, "tensor": [[5.05, 0, 0.38], [0, 4.9, 0], [-0.33, 0, 4.85]]}, {"site": "O1", "mean": -2.32, "tensor": [[-2.85, 0, -0.56], [0, -1.7, 0], [-0.59, 0, -2.43]]}, {"site": "O2", "mean": -2.33, "tensor": [[-2.05, 0.42, 0.34], [0.41, -2.62, -0.65], [0.32, -0.57, -2.32]]}], "infrared_active_frequencies_cm-1": [96, 198, 238, 249, 274, 280, 303, 306, 345, 358, 373, 391, 610, 631, 665], "permittivity_that_each_adds": [9.3, 1.73, 0.71, 0.1, 2.08, 0.45, 1.36, 1.51, 0.22, 0.01, 0.47, 0.61, 0.32, 0.4, 0.27], "other_optical_frequencies_cm-1": [89, 119, 202, 214, 230, 316, 413, 424, 451, 561, 582, 774], "highest_polar_longitudinal_frequency_cm-1": 784}, "ground_state": {"method": "r²SCAN", "program": "dft", "energy_above_hull_meV_per_atom": 23, "magnetic_order": "none"}, "notes_on_the_results": {"notes": ["Of the 19.5 that the ions add to the mean permittivity, 9.30 comes from the vibration at 96 cm⁻¹ (kinetic energy 50% Ca and 46% O), 2.08 from that at 274 cm⁻¹ (54% Sc and 36% O) and 1.73 from that at 198 cm⁻¹ (74% Ca, 12% O and 12% Sb). The polar vibrations' mean frequency, weighted by what each adds and taken over inverse squares, is 131 cm⁻¹.", "The lowest optical vibration's kinetic energy is 87% O and 13% Ca, and the highest one's 100% O.", "The structure's symmetry forbids piezoelectricity.", "The remaining notes are on the crystal's structure and ground state.", "The crystal lies 23 meV per atom above another structure of this formula, one from the Materials Project in space group P2_1/c."]}, "run_times": {"this_property": ["r²SCAN DFPT Γ-point phonons, permittivity and Born charges with their ground state (10 atoms, 4×4×4 k-mesh, further k-points of its own for the field's response): 17 s on 16 vCPUs (Intel Xeon)."]}}